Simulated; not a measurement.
{"formula": "Ba2MnSe3", "space_group": "Cmcm", "property": "magnetic ground state among collinear orders", "method": {"name": "r²SCAN+rVV10", "program": "dft", "known_error": "On insulators without a U in our tests, it told rightly whether a magnet has a net moment or is an antiferromagnet in 124 of 135, missed measured ordered moments by 0.4 μB on average, and gave an order to 9 of 22 that really have none. Its competing phases and elements may have used any of our builds. Put on one zero, their energies agreed within 0.13 meV per atom in nine of ten, but about one magnetic run in fifty ended in another state."}, "notes": ["The moments are spins alone, and a site's is that within a sphere whose radius is about 0.4 of its atom's shortest bond.", "Without a U, the gap in r²SCAN+rVV10 of a compound with moments on an open d shell can be several times too narrow."], "caution": "Some of these results are doubtful; see the notes after them.", "structure": {"cell": {"a": 4.423, "b": 13.909, "c": 12.553}, "sites": [["Ba", "4a", 0, 0, 0], ["Ba", "4c", 0, 0.2519, 0.25], ["Mn", "4c", 0, 0.5361, 0.25], ["Se", "4c", 0, 0.9346, 0.25], ["Se", "8f", 0, 0.3535, 0.5933]], "relaxed_in": "r²SCAN+rVV10", "starting_structure": "a calculated one from the Open Quantum Materials Database"}, "values": {"magnetic_order": "antiferromagnetic", "kind_of_order_is_decided_in_this_method": true, "net_moment_μB_per_formula_unit": 0.0, "site_moments_μB": {"Mn": [4.17, -4.17]}, "list_of_orders": [{"order": "the ground state's order (spins opposed in all of the Mn–Mn pairs at 4.43 Å, none at 6.34 Å and half at 7.32 Å)", "energy_meV_per_magnetic_atom": -39}, {"order": "spins opposed in all of the Mn–Mn pairs at 4.43 Å, half at 6.34 Å and half at 7.32 Å", "energy_meV_per_magnetic_atom": -38}, {"order": "spins opposed in all of the Mn–Mn pairs at 4.43 Å, all at 6.34 Å and half at 7.32 Å", "energy_meV_per_magnetic_atom": -36}, {"order": "spins opposed in none of the Mn–Mn pairs at 4.43 Å, all at 6.34 Å and all at 7.32 Å", "energy_meV_per_magnetic_atom": -9.9}, {"order": "parallel spins", "energy_meV_per_magnetic_atom": 0}]}, "ground_state": {"method": "r²SCAN+rVV10", "program": "dft", "energy_above_hull_meV_per_atom": 79}, "notes_on_the_results": {"notes": ["By their coarse meshes of k-points, the list's energies can be several meV off.", "In a separate calculation of its elastic constants at 0 K, a strain lowered the structure's energy, so it came out mechanically unstable. These values are for it undistorted.", "The crystal lies 79 meV per atom above another structure of this formula, a measured one (COD 4344296) in space group Pnma.", "Spins are opposed in all of the Mn–Mn pairs at 4.42 Å and in none at 6.36 Å. The spins form alternating (110) layers, 4.2 Å apart.", "This is the lowest state found from nine collinear starts. The list's distances and energies, per Mn, are from rougher runs with fewer k-points, on the structure relaxed from parallel spins. With the two compared states relaxed and with the full k-points, this state lies 40 meV per Mn below parallel spins. The list leaves out further states, from −9.4 up."]}}